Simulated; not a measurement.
{"formula": "Fe5Ir", "space_group": "Cmmm", "property": "magnetic moments under pressure", "method": {"name": "r²SCAN, from cells of slightly less and more volume with the shape and atoms relaxed, at 0 K", "program": "dft", "known_error": "In our tests of r²SCAN on three strongly magnetic metals, the net moment's fall with pressure was within 12% of the measured one in two of them, but three times too small in YFe₂, and in 29 crystals whose d ln m/d ln V was 1 or more, another meta-GGA found no magnetic order in half, and typically differed by a factor of two in the rest."}, "notes": ["The values leave out spin–orbit coupling.", "The remaining notes are on the crystal's structure and ground state.", "r²SCAN puts the magnetic metals Cr, Fe and Co too low in energy beside many of their compounds, so one that has been made can seem unstable, most of all where that element is among its competing phases.", "The magnetic orders were compared without spin–orbit coupling, which is strong on Ir, and can change which is lowest.", "r²SCAN can give a metal moments that are too large, or that the real one lacks, and can choose the wrong order."], "structure": {"cell": {"a": 4.121, "b": 8.767, "c": 4.106}, "sites": [["Fe", "2a", 0, 0, 0], ["Fe", "4i", 0, 0.3301, 0], ["Fe", "4j", 0, 0.168, 0.5], ["Ir", "2c", 0.5, 0, 0.5]], "relaxed_in": "r²SCAN", "starting_structure": "a calculated one from the Alexandria database"}, "values": {"log_moment_slope_with_log_volume": 0.56, "hydrostatic_bulk_modulus_GPa": 198}, "ground_state": {"method": "r²SCAN", "program": "dft", "energy_above_hull_meV_per_atom": 2, "magnetic_order": "ferromagnetic"}, "notes_on_the_results": {"notes": ["With 2% less and more volume (steps of 0.02 in ln V), and the shape and atoms relaxed, in the same magnetic order, the pressure changes by +4.11 and −3.81 GPa, which is a bulk modulus of 198 GPa. Each 1% of volume changes a by 0.37%, b by 0.36% and c by 0.27%.", "The integral of the spin density's size, which is 2.69 μB per atom, changes by −1.18% when squeezed and by +1.06% when stretched, so d ln m/d ln V is 0.56. The net moment changes by −0.138 and +0.121 μB per formula unit."]}, "run_times": {"this_property": ["r²SCAN relaxation in a fixed cell, 8 runs (6 atoms, 1,152 k-points, spin-polarised): from 14 s (1 step) to 1.9 min (3 steps) on 16 vCPUs (AMD EPYC), summing to 4.1 min."]}}